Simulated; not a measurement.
{"title": "The residual resistivity of CoAl (CsCl type) with a long-range order of 0.91", "composition, at.%": {"Co": 50.0, "Al": 50.0}, "the perfect crystal": "CoAl (CsCl type), Pm-3m (221)", "series": ["The residual resistivity of CoAl (CsCl type) as it loses its order", "The residual resistivity of aluminides with a long-range order of about 0.9"], "method": "The Kubo–Greenwood formula, summed by our own script on the levels and velocities of plane-wave PAW DFT in VASP 6.6.1, in PBEsol, r²SCAN and LDA, all on structures that PBEsol relaxed at 400 eV on 2×2×2 k-points. Each method has one self-consistent run on each cell, on 8 other inequivalent k-points, at 400 eV, with a Gaussian smearing of 0.1 eV and the PBE PAW datasets Al and Co. The moments are collinear and began parallel, but were free to turn over, and no other magnetic order was tried. Each spin's resistivity is fitted alone, and the two are combined in parallel, as if no spin flipped. PBEsol comes first, since r²SCAN tends to overestimate metals' moments. Since weak moments are easily lost, each run's charge first settled without spin, and moments of 0.8 μB on each Co then had 20 steps of plain mixing, before Pulay's. The atoms' relaxation lacked that care, and may have had smaller moments or none. The perfect crystal was run without spin, though r²SCAN gives it moments in some of our other runs. A periodic cell conducts perfectly by itself, so each one's conductivity, as a mean over directions, was summed with an added scattering rate η of 0.1 to 0.5 eV (a Lorentzian's half width), and fitted to 1/(ρ + aη) + cη. The result is the cells' mean ρ, and the extrapolation is our own. The atoms are at rest, so it leaves out phonons, as well as grain boundaries, surfaces, spin–orbit coupling and localisation beyond the cell.", "structures found by": "Three supercells of different shapes each had 106 Co and 106 Al sites. In each, 5 random atoms of each element swapped places. The long-range order is 1 less the shares of each element's sites that hold the other, so that 0 is random. Each cell was shaken and relaxed on the learned potential PET-MAD, and PBEsol then relaxed its atoms and its cell. The disorder is frozen in, and wasn't annealed. We didn't calculate whether the crystal would hold so much, or would hold it in this form, so a real film may instead have other defects, clusters or a second phase.", "our tests": "We compared about 680 of our results with about 3 defects for each 100 sites, in PBEsol, with the dilute limit by another method and program, which they needn't match exactly. In hosts with ample carriers, about 530 defects with no spin gave a median of 0.99 times that limit, with four fifths between 0.78 and 1.22 times, and all between 0.3 and 2.5. Another 70 weak scatterers, whose limit is under 5 µΩ·cm, gave 0.8 to 2.3 times, and 34 that were run with spin 0.2 to 1.9. In semimetals and other hosts with few carriers, 46 gave 0.1 to 3.3 times. That leaves out the cases that we call unresolved and ten whose guests lay in another place, and no larger amount was compared. The functionals share these errors, so their spread is no bound on them.", "lab check": "This method narrowly passed its lab check on crystals. r²SCAN (or PBEsol, for three with moments) was off by a factor of 1.32 on average, where our limit for passing is 1.35, against the measured residual resistivities of 21 crystals with 2 to 26% of vacancies or solutes. It gave 0.6 to 1.3 times the measured value, but 3.5 times for one nitride whose perfect crystal is unstable. It put in the right order all ten pairs that differ only in amount, and whose measured values differ by over 20%. None had interstitials or exchanged atoms, and none was of NiAl, TiN, Ru, Mo, Rh or Ir.", "doubts": ["Its moments began parallel, and its electrons' spins never flip. Unaligned moments or spin–orbit coupling could raise the value. r²SCAN tends to overestimate metals' moments.", "Some of these results are doubtful; see the notes after them."], "what failed in a cell": ["In r²SCAN: It passed its time limit."], "results": {"PBEsol": {"the residual resistivity, in µΩ·cm": 114, "the same from each cell alone, µΩ·cm": [117, 111], "the same from η of 0.2 to 0.6 eV, µΩ·cm": 123, "the same for each spin alone, along the starting moments and against them, as a mean over the cells with spin, µΩ·cm": [160, 410], "the same for the perfect crystal, which should give zero, µΩ·cm": 3.5, "states at the Fermi level, per eV and atom": 0.62, "the perfect crystal's states there": 0.36, "energy over the perfect crystal, eV per atom": 0.085, "mean and largest size of an atom's moment, μB": [0.09, 1.62], "each cell's net moment and the sum of its atoms' moments' sizes, μB": [[19.2, 20.1], [17.7, 18.3]]}, "r²SCAN": {"the residual resistivity, in µΩ·cm": 108, "the same from each cell alone, µΩ·cm": [104, 112], "the same from η of 0.2 to 0.6 eV, µΩ·cm": 113, "the same for each spin alone, along the starting moments and against them, as a mean over the cells with spin, µΩ·cm": [130, 600], "the same for the perfect crystal, which should give zero, µΩ·cm": 3.5, "states at the Fermi level, per eV and atom": 0.34, "energy over the perfect crystal, eV per atom": 0.07, "mean and largest size of an atom's moment, μB": [0.29, 2.17], "each cell's net moment and the sum of its atoms' moments' sizes, μB": [[48.8, 63.5], [45.5, 60.3]]}, "LDA": {"the residual resistivity, in µΩ·cm": 126, "the same from each cell alone, µΩ·cm": [126, 126], "the same from η of 0.2 to 0.6 eV, µΩ·cm": 135, "the same for each spin alone, along the starting moments and against them, as a mean over the cells with spin, µΩ·cm": [200, 350], "the same for the perfect crystal, which should give zero, µΩ·cm": 3.2, "states at the Fermi level, per eV and atom": 0.63, "the perfect crystal's states there": 0.37, "energy over the perfect crystal, eV per atom": 0.091, "mean and largest size of an atom's moment, μB": [0.06, 1.46], "each cell's net moment and the sum of its atoms' moments' sizes, μB": [[13.2, 13.6]]}}, "the methods' range, as % of their mean": 16, "the relaxed cells, in PBEsol": {"density, g/cm³": 6.27, "the perfect crystal's density, g/cm³": 6.36, "swelling over the perfect crystal with as many sites, % by volume (unsure by 0.5 points or more)": 1.4, "the largest principal strain of any cell against the perfect crystal, at equal volumes, % (unsure by up to 2 points)": 0.1, "rms move of the atoms from their sites, Å": 0.06, "shortest and typical distance from an atom of the first element to the nearest of the second, Å": {"Al–Al": [2.5, 2.77], "Al–Co": [2.3, 2.42], "Co–Co": [2.37, 2.81]}}, "the first cell": {"vectors, Å": [[-2.834, 5.681, -11.343], [2.83, -11.351, -5.665], [-14.164, -2.841, -0.002]], "atoms, Å": [["Al", -12.75, -4.22, -12.75], ["Al", -12.76, -4.35, -10.0], ["Al", -12.74, -1.3, -10.08], ["Al", -14.26, -2.77, -8.47], ["Al", -12.76, -1.31, -6.97], ["Al", -12.74, -1.42, -4.25], ["Al", -9.91, -12.77, -7.08], ["Al", -12.73, 1.43, -9.92], ["Al", -9.89, -9.92, -12.76], ["Al", -9.92, -9.94, -9.92], ["Al", -9.92, -7.08, -15.59], ["Al", -9.92, -9.94, -7.09], ["Al", -9.91, -9.94, -4.24], ["Al", -9.91, -7.1, -12.76], ["Al", -9.92, -7.11, -9.93], ["Al", -9.91, -7.1, -7.09], ["Al", -9.91, -7.09, -4.22], ["Al", -9.92, -4.26, -12.76], ["Al", -9.81, -4.33, -10.0], ["Al", -9.86, -4.33, -7.01], ["Al", -9.92, -4.26, -4.25], ["Al", -9.92, -4.27, -1.42], ["Al", -9.95, -1.42, -12.76], ["Al", -9.86, -1.3, -10.02], ["Al", -11.28, -2.81, -8.52], ["Al", -9.85, -1.31, -7.02], ["Al", -9.92, -1.42, -4.25], ["Al", -9.92, -1.43, -1.4], ["Al", -7.09, -9.92, -9.95], ["Al", -7.1, -7.12, -15.6], ["Al", -7.09, -9.94, -7.08], ["Al", -7.08, -9.94, -4.25], ["Al", -7.09, -7.14, -12.76], ["Al", -7.09, -7.08, -9.92], ["Al", -7.15, -7.17, -7.14], ["Al", -7.14, -7.16, -4.18], ["Al", -7.09, -4.25, -12.73], ["Al", -7.16, -4.17, -7.21], ["Al", -7.15, -4.2, -4.18], ["Al", -7.07, -4.24, -1.4], ["Al", -7.1, -1.41, -12.75], ["Al", -7.08, -1.45, -9.92], ["Al", -7.07, -1.42, -7.08], ["Al", -7.08, -1.41, -4.26], ["Al", -7.09, -1.43, -1.41], ["Al", -7.11, 1.43, -9.92], ["Al", -7.19, 1.36, -7.16], ["Al", -4.31, -9.98, -9.85], ["Al", -4.25, -7.1, -15.59], ["Al", -4.32, -7.04, -12.81], ["Al", -4.26, -9.94, -7.07], ["Al", -7.1, -4.25, -15.59], ["Al", -4.32, -7.05, -9.88], ["Al", -4.2, -7.16, -7.14], ["Al", -4.21, -7.15, -4.19], ["Al", -4.32, -4.33, -12.7], ["Al", -4.29, -4.26, -9.93], ["Al", -4.2, -4.19, -7.15], ["Al", -5.7, -5.66, -5.69], ["Al", -4.21, -4.21, -4.19], ["Al", -7.09, 1.43, -12.76], ["Al", -4.32, -1.35, -12.69], ["Al", -4.25, -1.41, -9.92], ["Al", -4.27, -1.41, -7.09], ["Al", -4.26, -1.41, -4.26], ["Al", -4.26, -1.42, -1.41], ["Al", -4.26, 1.43, -9.92], ["Al", -4.13, 1.35, -7.16], ["Al", -4.18, 1.36, -4.2], ["Al", -1.42, -9.93, -7.08], ["Al", -4.26, 4.25, -9.92], ["Al", -1.36, -7.04, -12.82], ["Al", -4.32, -4.31, -15.65], ["Al", -2.83, -8.54, -11.36], ["Al", -1.36, -7.05, -9.87], ["Al", -1.41, -7.1, -7.08], ["Al", -1.47, -7.03, -4.31], ["Al", -1.37, -4.32, -12.7], ["Al", -1.42, -4.26, -9.93], ["Al", -1.42, -4.27, -7.08], ["Al", -1.42, -4.26, -4.24], ["Al", -4.25, 1.43, -12.76], ["Al", -2.85, -2.84, -14.17], ["Al", -1.35, -1.35, -12.71], ["Al", -1.47, -1.49, -10.0], ["Al", -1.48, -1.48, -7.02], ["Al", -1.41, -1.42, -4.24], ["Al", -1.41, -1.41, -1.42], ["Al", -1.5, 1.51, -9.99], ["Al", -1.41, 1.42, -4.29], ["Al", 1.41, -9.93, -7.08], ["Al", -15.57, 1.43, -9.93], ["Al", -12.73, -9.97, -12.76], ["Al", -1.36, -4.3, -15.65], ["Al", -12.74, -9.94, -9.91], ["Al", -12.75, -9.94, -7.08], ["Al", 1.48, -7.03, -4.3], ["Al", -12.74, -7.09, -12.77], ["Al", -12.74, -7.1, -9.91], ["Al", -12.74, -7.1, -7.09], ["Al", -12.75, -7.1, -4.24], ["Al", -15.55, -1.41, -12.77], ["Al", -12.75, -4.35, -7.0], ["Al", -12.74, -4.25, -4.24], ["Al", -12.75, -4.25, -1.43], ["Al", -12.74, -7.08, -15.59], ["Co", -14.2, -5.67, -14.17], ["Co", -14.17, -5.7, -11.36], ["Co", -14.15, -2.82, -14.17], ["Co", -12.73, -1.41, -12.74], ["Co", -14.16, -2.81, -11.28], ["Co", -14.17, -2.84, -5.7], ["Co", -14.16, -2.83, -2.83], ["Co", -14.18, 0.04, -11.38], ["Co", -14.17, -0.03, -8.51], ["Co", -14.17, 0.02, -5.65], ["Co", -14.16, 2.84, -11.34], ["Co", -11.33, -11.36, -8.5], ["Co", -11.32, -11.35, -5.67], ["Co", -11.33, -8.5, -14.17], ["Co", -11.34, -8.52, -11.34], ["Co", -11.33, -8.53, -8.5], ["Co", -11.31, -8.5, -5.69], ["Co", -11.33, -5.67, -14.17], ["Co", -11.32, -5.69, -11.36], ["Co", -11.32, -5.65, -8.51], ["Co", -11.32, -5.7, -5.65], ["Co", -11.32, -5.68, -2.83], ["Co", -11.36, -2.85, -14.16], ["Co", -11.33, -2.84, -11.29], ["Co", -11.32, -2.84, -5.7], ["Co", -11.33, -2.83, -2.82], ["Co", -11.31, 0.05, -11.37], ["Co", -9.93, 1.42, -9.83], ["Co", -11.33, -0.05, -8.51], ["Co", -9.93, 1.42, -7.2], ["Co", -11.3, 0.04, -5.66], ["Co", -11.33, 2.83, -11.33], ["Co", -8.5, -11.35, -8.5], ["Co", -8.5, -11.35, -5.66], ["Co", -8.51, -8.5, -14.18], ["Co", -8.5, -8.53, -11.36], ["Co", -8.52, -8.54, -8.52], ["Co", -8.51, -8.53, -5.67], ["Co", -8.5, -5.67, -14.17], ["Co", -8.47, -5.7, -11.36], ["Co", -7.1, -4.25, -9.91], ["Co", -8.5, -5.69, -8.51], ["Co", -8.43, -5.7, -5.65], ["Co", -8.5, -5.68, -2.82], ["Co", -8.51, -2.84, -14.16], ["Co", -8.49, -2.84, -11.34], ["Co", -8.6, -2.81, -8.54], ["Co", -8.5, -2.83, -5.67], ["Co", -8.52, -2.82, -2.82], ["Co", -8.48, 0.05, -11.35], ["Co", -8.51, -0.02, -8.54], ["Co", -8.49, 0.03, -5.65], ["Co", -8.51, 2.83, -11.33], ["Co", -8.5, 2.85, -8.53], ["Co", -5.69, -11.37, -8.48], ["Co", -5.67, -11.36, -5.66], ["Co", -5.65, -8.53, -11.35], ["Co", -5.68, -8.53, -8.5], ["Co", -5.67, -8.48, -5.66], ["Co", -5.7, -5.66, -14.2], ["Co", -5.72, -5.69, -11.32], ["Co", -5.7, -5.66, -8.46], ["Co", -5.67, -5.67, -2.86], ["Co", -5.62, -2.85, -14.16], ["Co", -5.69, -2.84, -11.33], ["Co", -5.66, -2.83, -8.52], ["Co", -5.68, -2.89, -5.67], ["Co", -5.67, -2.82, -2.83], ["Co", -5.69, 0.03, -11.32], ["Co", -5.68, 0.0, -8.51], ["Co", -5.66, 0.07, -5.68], ["Co", -5.67, -0.01, -2.83], ["Co", -5.67, 2.85, -11.35], ["Co", -5.67, 2.83, -8.46], ["Co", -2.86, -11.37, -5.68], ["Co", -2.82, -8.53, -8.55], ["Co", -2.84, -8.52, -5.66], ["Co", -2.84, -5.63, -14.18], ["Co", -2.84, -5.72, -11.33], ["Co", -2.83, -5.67, -8.51], ["Co", -2.89, -5.66, -5.68], ["Co", -2.84, -5.67, -2.83], ["Co", -2.86, -2.85, -11.41], ["Co", -2.82, -2.83, -8.52], ["Co", -2.85, -2.85, -5.64], ["Co", -2.82, -2.82, -2.82], ["Co", -2.84, 0.02, -11.35], ["Co", -2.76, -0.02, -8.54], ["Co", -1.42, 1.45, -7.07], ["Co", -2.82, -0.01, -5.67], ["Co", -2.82, -0.02, -2.82], ["Co", -2.86, 2.87, -11.37], ["Co", -2.83, 2.85, -8.52], ["Co", 0.0, -11.36, -5.67], ["Co", -0.03, -8.52, -11.34], ["Co", 0.01, -8.52, -8.5], ["Co", 0.0, -8.51, -5.63], ["Co", 0.02, -5.66, -14.19], ["Co", 0.03, -5.69, -11.33], ["Co", 0.02, -5.67, -8.48], ["Co", 0.01, -5.67, -5.67], ["Co", 0.0, -5.71, -2.83], ["Co", -0.01, -2.81, -8.5], ["Co", -0.01, -2.86, -5.64], ["Co", 0.0, -2.83, -2.83], ["Co", -14.15, -2.85, -0.01]]}, "notes_on_the_results": {"doubts": ["It rests on only 2 of the three cells."]}, "run_times": ["relaxations with the learned potential PET-MAD, and not DFT, 4 runs (212 atoms): 36 to 56 s each on 4 vCPUs (AMD EPYC).", "PBEsol test for moments, in VASP, 4 runs (212 atoms): 1,683 to 4,585 s each on 32 vCPUs (AMD EPYC).", "PBEsol relaxation, in VASP, 8 runs (212 atoms): 513 to 10,788 s each on 32 vCPUs (AMD EPYC, Intel Xeon).", "single point with optical matrix elements, in VASP, with no result as it passed its time limit: 36,004 s on 32 vCPUs (AMD EPYC).", "PBEsol single point with optical matrix elements, in VASP, 6 runs (212 atoms): 1,378 to 8,695 s each on 32 vCPUs (AMD EPYC, Intel Xeon).", "LDA single point with optical matrix elements, in VASP, 6 runs (212 atoms): 1,866 to 22,187 s each on 32 vCPUs (AMD EPYC, Intel Xeon).", "r²SCAN single point with optical matrix elements, in VASP, 5 runs (212 atoms): 1,456 to 22,551 s each on 32 vCPUs (AMD EPYC, Intel Xeon)."]}